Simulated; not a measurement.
{"formula": "Ca2Ag4In5", "space_group": "Immm", "property": "plasma frequency and Fermi velocity", "method": {"name": "r²SCAN", "program": "The DFT code and BoltzTraP2 26.3.1", "known_error": "In our tests on 28 metals, its plasma frequencies missed the measured ones by 13% in the median and were mostly too high, most of all in the magnets Fe and FeSn, at 1.7 and 2.6 times the measured."}, "notes": ["BoltzTraP2 interpolated the bands from 7407 irreducible k-points. The sums over the Fermi surface are at 300 K, without spin–orbit coupling. The plasma frequency is Drude's, unscreened. All electrons are taken to have one mean free path λ, which isn't calculated. Correlations that make electrons heavier are left out."], "structure": {"cell": {"a": 5.88, "b": 9.078, "c": 9.512}, "sites": [["Ca", "4i", 0, 0, 0.2129], ["Ag", "8l", 0, 0.3339, 0.2561], ["In", "2b", 0, 0.5, 0.5], ["In", "8n", 0.2505, 0.3187, 0]], "relaxed_in": "r²SCAN", "starting_structure": "a calculated one from the Alexandria database"}, "values": {"plasma_frequency_eV": 4.8, "rms_fermi_velocity_1e5_m_per_s": 7.57, "resistivity_times_mean_free_path_1e-16_ohm_m2": 17.6, "lowest_plasma_frequency_eV": 4.48, "highest_plasma_frequency_eV": 5.22, "resistivity_times_mean_free_path_along_best_axis_1e-16_ohm_m2": 16.3, "resistivity_times_mean_free_path_along_worst_axis_1e-16_ohm_m2": 19.1}, "ground_state": {"method": "r²SCAN", "program": "dft", "energy_above_hull_meV_per_atom": 67, "magnetic_order": "none"}, "notes_on_the_results": {"notes": ["The plasma frequency is 5.22 eV along a, 4.67 along b and 4.48 along c, with a root mean square of 4.80. On their own k-mesh, these sums have 0.36 states per eV and atom at the Fermi level.", "The resistivity times λ is 16.3 × 10⁻¹⁶ Ω m² along a, 17.5 along b and 19.1 along c, with a harmonic mean of 17.6."]}, "run_times": {"this_property": ["r²SCAN single point with band energies, 18 runs (11 atoms, 180 k-points): from 9 s (bands at 54 k-points) to 47 s (bands at 1,234 k-points) on 16 vCPUs (AMD EPYC), summing to 9.3 min.", "BoltzTraP2, band interpolation and Boltzmann transport, 5 runs (11 atoms, 7 bands): from 5 s (54 irreducible k-points) to 38 s (2,547 irreducible k-points) on 4 vCPUs (Intel Xeon), summing to 73 s.", "BoltzTraP2, band interpolation and Boltzmann transport (11 atoms, 7 bands, 7,407 irreducible k-points): 3.4 min on 32 vCPUs (Intel Xeon).", "Together these used 4.4 vCPU-hours."]}}